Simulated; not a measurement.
{"material": "amorphous Ta₅₆Hf₂₃Al₁₅Ti₆ oxide", "family": "optical oxide films and glasses", "design": {"base": "Ta", "second": "Al", "second_percent": 15, "third": "Hf", "third_percent": 23, "fourth": "Ti", "fourth_percent": 6}, "nominal_atomic_percent": {"Al": 4.68, "Hf": 7.18, "O": 68.8, "Ta": 17.47, "Ti": 1.87}, "method": "One cell of this glass, which learned potentials quenched from the melt and DFT then relaxed. One cell's values scatter about the glass's. Springs kept the hot anions from pairing. So fast a quench leaves more disorder than a real glass has, and the composition may really crystallise or unmix. VASP then calculated the cells in r²SCAN+rVV10 at one k-point, without spin. A cell counts as relaxed if no force is over 0.15 eV/Å. A learned potential proposes how the ions follow a strain or a field, and directions in which it slides are pinned. That can leave one cell's modulus a fifth too high. The moduli are Voigt's averages, an upper bound. Neighbours are counted within 1.32 times the cation's usual distance to its three nearest anions, and their means are over the cations. The mean bond length averages each kind of bond's median. The formation energy is from the elements' crystals and molecules, whose runs had their own cutoff and k-meshes, with no correction. The electrons' responses are plain r²SCAN's. The spectrum is of independent electrons on a finer mesh, with the empty bands raised by HSE06's shift. Tauc's line is fitted where α is 30,000 to 200,000 per cm, and no gap is given where it ends well below the cells' lowest transitions. The index is at 633 nm, from ε∞ in a finite field, with that spectrum's dispersion.", "check_against_measurements": {"summary": "Against measurements on dense films and bulk glasses of oxides and oxynitrides, this method's mean error, and its root-mean-square error in a change, were: density 1% low and 5% (45 cases); Young's modulus 18% low and 21% (29 cases); index 1% high and 3% (34 cases); dielectric constant κ 3% low and 37% (76 cases); Tauc gap 13% low and 23% (31 cases, and 1 with no value). Over amorphous materials of all sorts, they were 1% high and 2% for 50 bond lengths, and 1% high and 13% for 53 coordination numbers. No formation energy or thermal conductivity was compared.", "properties": {"density": {"bar": "met", "least_change_taken_as_resolved": "12%"}, "Young's modulus": {"bar": "missed, with an error in a change of 21% (23% among films), against a bar of 11% and 64% for predicting no change", "least_change_taken_as_resolved": "26%"}, "refractive index": {"bar": "missed, with an error in a change of 4.1% among films, against a bar of 3.5% and 19% for predicting no change", "least_change_taken_as_resolved": "7%"}, "dielectric constant κ": {"bar": "missed, with an error in a change of 37% (45% among films), against a bar of 15% and 90% for predicting no change", "least_change_taken_as_resolved": "57%"}, "Tauc gap": {"bar": "missed, with an error in a change of 23%, against a bar of 9% and 39% for predicting no change", "least_change_taken_as_resolved": "26%"}, "mean bond length": {"bar": "missed, with an error in a change of 2.7% among films, against a bar of 2% and 22% for predicting no change", "least_change_taken_as_resolved": "4%"}, "mean coordination number": {"bar": "missed, with an error in a change of 13% (15% among films), against a bar of 10% and 69% for predicting no change", "least_change_taken_as_resolved": "17%"}}}, "atoms_in_the_cell": {"Al": 5, "Hf": 7, "O": 68, "Ta": 17, "Ti": 2}, "density_g_per_cm3": 6.811, "youngs_modulus_gpa": 91.381, "mean_coordination": 5.323, "mean_bond_length_angstrom": 1.969, "formation_energy_ev_per_atom": -3.203, "static_dielectric_constant": 13.449, "refractive_index": 1.986, "tauc_gap_ev": 4.724, "bulk_modulus_gpa": 67.42, "shear_modulus_gpa": 35.861, "electronic_dielectric_constant": 3.809, "hse06_gap_between_levels_at_gamma_ev": 4.723, "failures": [], "structure_from_the_learned_potential": {"cubic_cell_side_angstrom": 11.135, "positions_angstrom": {"Al": [[9.434, 1.644, 8.875], [0.636, 9.645, 4.104], [2.417, 9.898, 6.388], [10.017, 5.418, 1.671], [8.921, 7.336, 7.741]], "Hf": [[10.113, 9.589, 10.104], [1.159, 1.436, 3.811], [5.368, 4.424, 10.886], [5.926, 6.177, 3.343], [7.736, 4.407, 8.748], [2.388, 4.898, 5.011], [9.241, 0.333, 4.14]], "O": [[2.969, 6.369, 6.597], [9.664, 4.711, 5.32], [10.989, 11.006, 3.326], [8.943, 6.322, 0.578], [7.206, 0.52, 10.833], [9.434, 3.87, 2.147], [10.566, 1.992, 10.16], [0.283, 5.456, 0.6], [9.262, 10.961, 8.693], [0.918, 4.684, 6.775], [9.529, 7.738, 9.325], [3.153, 1.654, 3.548], [1.798, 3.631, 10.947], [1.675, 10.749, 5.026], [10.149, 2.533, 7.48], [4.807, 1.848, 7.982], [0.856, 6.512, 9.022], [8.281, 6.789, 4.79], [9.888, 10.885, 0.467], [5.145, 10.614, 3.956], [5.766, 8.002, 4.439], [5.371, 7.308, 7.592], [1.848, 4.612, 3.001], [3.275, 8.471, 9.214], [5.915, 2.199, 2.565], [0.873, 1.898, 1.888], [2.751, 10.863, 7.771], [10.326, 6.947, 6.786], [9.615, 5.001, 9.403], [7.88, 2.44, 9.096], [1.509, 8.728, 2.943], [7.976, 5.928, 7.378], [5.68, 4.247, 8.602], [10.368, 2.09, 4.53], [3.822, 3.934, 6.093], [0.941, 6.423, 5.045], [6.316, 10.201, 1.815], [10.416, 8.771, 4.734], [5.97, 5.703, 5.52], [1.345, 8.58, 6.892], [7.479, 10.494, 5.058], [8.063, 8.742, 7.259], [0.003, 8.167, 0.21], [3.783, 8.918, 5.881], [4.041, 5.793, 10.044], [0.784, 9.982, 9.483], [1.417, 3.011, 5.085], [7.29, 3.634, 6.693], [8.534, 9.9, 2.913], [8.347, 1.298, 2.465], [3.967, 4.244, 1.22], [6.73, 0.213, 7.896], [2.672, 6.761, 1.106], [7.036, 7.716, 2.394], [4.586, 10.875, 9.867], [6.882, 5.86, 10.098], [2.587, 9.612, 0.4], [5.153, 2.464, 10.52], [5.832, 8.167, 10.62], [5.638, 2.017, 5.389], [10.415, 6.52, 2.915], [7.175, 3.665, 0.574], [7.129, 4.513, 3.542], [8.208, 8.975, 0.215], [9.566, 0.218, 6.113], [3.965, 6.138, 4.146], [5.906, 5.918, 1.305], [2.222, 0.907, 10.443]], "Ta": [[0.963, 2.013, 0.034], [4.723, 7.354, 9.372], [7.248, 7.199, 0.468], [7.693, 3.168, 2.226], [4.935, 1.323, 3.843], [5.309, 3.248, 6.942], [1.613, 8.305, 1.157], [6.682, 9.47, 3.501], [10.186, 6.928, 4.684], [8.111, 10.547, 7.0], [8.08, 10.745, 1.072], [5.825, 1.048, 9.533], [2.663, 10.362, 9.553], [10.818, 3.395, 6.007], [1.097, 6.769, 7.171], [2.254, 4.903, 1.242], [4.546, 7.254, 5.856]], "Ti": [[10.55, 6.271, 10.186], [7.708, 5.184, 5.661]]}}, "structure_relaxed_by_dft": {"cubic_cell_side_angstrom": 11.123, "positions_angstrom": {"Al": [[9.405, 1.635, 8.872], [0.63, 9.641, 4.12], [2.43, 9.897, 6.384], [10.012, 5.422, 1.654], [8.899, 7.318, 7.728]], "Hf": [[10.116, 9.567, 10.089], [1.158, 1.439, 3.822], [5.354, 4.42, 10.883], [5.931, 6.172, 3.342], [7.728, 4.394, 8.737], [2.376, 4.9, 5.001], [9.224, 0.339, 4.148]], "O": [[2.959, 6.369, 6.58], [9.656, 4.721, 5.307], [10.969, 10.999, 3.34], [8.936, 6.31, 0.561], [7.221, 0.531, 10.83], [9.447, 3.87, 2.134], [10.502, 2.014, 10.172], [0.291, 5.457, 0.59], [9.25, 10.943, 8.691], [0.91, 4.698, 6.765], [9.506, 7.72, 9.309], [3.145, 1.684, 3.545], [1.801, 3.607, 10.942], [1.679, 10.755, 5.025], [10.109, 2.545, 7.489], [4.801, 1.857, 7.982], [0.866, 6.508, 9.017], [8.241, 6.778, 4.781], [9.926, 10.873, 0.465], [5.131, 10.604, 3.937], [5.76, 7.983, 4.434], [5.39, 7.276, 7.575], [1.83, 4.602, 2.999], [3.317, 8.45, 9.204], [5.936, 2.199, 2.543], [0.855, 1.89, 1.899], [2.765, 10.854, 7.771], [10.308, 6.957, 6.772], [9.597, 4.99, 9.397], [7.833, 2.411, 9.071], [1.489, 8.718, 2.957], [7.979, 5.896, 7.368], [5.676, 4.25, 8.599], [10.333, 2.096, 4.539], [3.788, 3.935, 6.103], [0.931, 6.425, 5.025], [6.33, 10.201, 1.799], [10.385, 8.773, 4.735], [5.959, 5.661, 5.511], [1.349, 8.577, 6.853], [7.457, 10.493, 5.055], [8.044, 8.714, 7.233], [11.12, 8.142, 0.205], [3.794, 8.918, 5.883], [4.021, 5.778, 10.054], [0.798, 9.925, 9.452], [1.402, 3.014, 5.088], [7.289, 3.613, 6.689], [8.531, 9.896, 2.913], [8.373, 1.304, 2.435], [3.984, 4.243, 1.256], [6.7, 0.183, 7.9], [2.674, 6.744, 1.113], [7.021, 7.725, 2.385], [4.593, 10.872, 9.878], [6.843, 5.893, 10.057], [2.582, 9.582, 0.404], [5.14, 2.466, 10.525], [5.833, 8.186, 10.623], [5.616, 2.035, 5.367], [10.378, 6.531, 2.9], [7.197, 3.676, 0.527], [7.142, 4.5, 3.525], [8.226, 8.97, 0.214], [9.554, 0.214, 6.118], [3.969, 6.12, 4.146], [5.934, 5.905, 1.307], [2.184, 0.884, 10.44]], "Ta": [[0.929, 1.999, 0.043], [4.76, 7.317, 9.369], [7.245, 7.21, 0.464], [7.702, 3.168, 2.19], [4.928, 1.332, 3.814], [5.294, 3.254, 6.932], [1.602, 8.281, 1.174], [6.67, 9.466, 3.493], [10.16, 6.925, 4.677], [8.094, 10.523, 6.998], [8.11, 10.745, 1.078], [5.838, 1.057, 9.53], [2.681, 10.335, 9.553], [10.795, 3.393, 6.009], [1.093, 6.765, 7.16], [2.258, 4.884, 1.238], [4.544, 7.246, 5.854]], "Ti": [[10.543, 6.266, 10.163], [7.698, 5.154, 5.64]]}}, "run_times": ["melt and quench on the learned potential PET-MAD-S 1.6 (with VASP's single points, to correct its pressure), 6 runs (99 to 100 atoms): 6,434 to 9,518 s each on 4 vCPUs (AMD EPYC).", "r²SCAN+rVV10 relaxation in VASP, 6 runs (99 to 100 atoms): 427 to 2,940 s each on 16 vCPUs (AMD EPYC, Intel Xeon).", "r²SCAN response to a field in VASP, 4 runs (99 to 100 atoms): 1,026 to 2,840 s each on 16 vCPUs (AMD EPYC).", "r²SCAN+rVV10 force constants in VASP, 4 runs (99 to 100 atoms): 469 to 1,152 s each on 16 vCPUs (AMD EPYC, Intel Xeon).", "r²SCAN+rVV10 elastic constants in VASP, 6 runs (99 to 100 atoms): 735 to 1,400 s each on 16 vCPUs (AMD EPYC, Intel Xeon).", "HSE06 levels in VASP, 4 runs (99 to 100 atoms): 281 to 456 s each on 16 vCPUs (AMD EPYC, Intel Xeon).", "r²SCAN optical spectrum in VASP, 4 runs (99 to 100 atoms): 683 to 1,558 s each on 16 vCPUs (AMD EPYC, Intel Xeon)."]}